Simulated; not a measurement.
{"formula": "Rb2KAu3As2", "space_group": "R-3m", "property": "electric field gradients and quadrupole couplings", "method": {"name": "r²SCAN+rVV10", "program": "dft", "known_error": "These runs use's own PAW data, which differ from the ground state's."}, "notes": ["The gradients are for atoms at rest. Vzz is the tensor's principal value of largest size. A coupling is the size of eQVzz/h, for the isotope's tabulated quadrupole moment Q (Stone, IAEA, INDC(NDS)-0833, 2021).", "Spin–orbit coupling is left out, which can move the gradients at and beside Au. In our tests it moved some heavy elements' by next to nothing, and Bi's in Bi₂Se₃ by over half.", "The remaining notes are on the crystal's structure and ground state.", "The gap in r²SCAN+rVV10 is typically 20 to 30% too narrow, by our tests.", "With spin–orbit coupling a gap in r²SCAN+rVV10 is usually too narrow, so it needn't be nearer the real one than the gap without."], "values": {"sites": {"Rb": {"Vzz_1e21_V_per_m2": 2.08, "asymmetry": 0.0, "isotope": "87Rb", "quadrupole_coupling_size_MHz": 6.72, "highest_NQR_line_MHz": 3.36}, "K": {"Vzz_1e21_V_per_m2": -1.22, "asymmetry": 0.0, "isotope": "39K", "quadrupole_coupling_size_MHz": 1.78, "highest_NQR_line_MHz": 0.891}, "Au": {"Vzz_1e21_V_per_m2": -47.4, "asymmetry": 0.18, "Vzz_axis": "towards a neighbouring As", "isotope": "197Au", "quadrupole_coupling_size_MHz": 627, "highest_NQR_line_MHz": 315}, "As": {"Vzz_1e21_V_per_m2": -0.37, "asymmetry": 0.0, "isotope": "75As", "quadrupole_coupling_size_MHz": 2.76, "highest_NQR_line_MHz": 1.38}}}, "structure": {"cell": {"a": 6.237, "c": 20.492}, "sites": [["Rb", "6c", 0, 0, 0.4149], ["K", "3a", 0, 0, 0], ["Au", "9d", 0.5, 0, 0.5], ["As", "6c", 0, 0, 0.2516]], "relaxed_in": "r²SCAN+rVV10", "starting_structure": "a calculated one, made by putting other elements into a structure from the Materials Project or the Crystallography Open Database and relaxing it with the learned potential PET-OMat"}, "ground_state": {"method": "r²SCAN+rVV10", "program": "dft", "energy_above_hull_meV_per_atom": 27, "magnetic_order": "none"}, "notes_on_the_results": {"notes": ["By Löwdin's projections in the DFT code, Au's d orbitals hold 9.75 electrons, and dxy + dx²−y² − (dxz + dyz)/2 − dz² is +0.17, with z along the axis of Vzz. These counts move charge from anions to cations, so they compare only between sites with like neighbours, and to about 0.03 electron. A positive imbalance makes Vzz more positive, but uneven p orbitals, which aren't counted, often outweigh it.", "The gradient at Au is less sure than the known error says. Those of linear gold(I) were 11 to 38% too small, and those of square-planar gold(III) up to 1.9 mm/s off, most of all where the measured one is near zero."]}, "run_times": {"this_property": ["r²SCAN+rVV10 single point with electric field gradients (8 atoms, 196 k-points): 24 s on 4 vCPUs (Intel Xeon).", "r²SCAN+rVV10 single point (8 atoms, 196 k-points): 25 s on 4 vCPUs (Intel Xeon).", "Together these used 3.3 vCPU-minutes."]}}